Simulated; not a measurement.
{"formula": "Y2Au4CdIn", "space_group": "P4/mmm", "property": "plasma frequency and Fermi velocity", "method": {"name": "r²SCAN", "program": "The DFT code and BoltzTraP2 26.3.1", "known_error": "In our tests on 28 metals, its plasma frequencies missed the measured ones by 13% in the median and were mostly too high, most of all in the magnets Fe and FeSn, at 1.7 and 2.6 times the measured."}, "notes": ["BoltzTraP2 interpolated the bands from 770 irreducible k-points. The sums over the Fermi surface are at 300 K, without spin–orbit coupling. The plasma frequency is Drude's, unscreened. All electrons are taken to have one mean free path λ, which isn't calculated. Correlations that make electrons heavier are left out."], "structure": {"cell": {"a": 4.907, "c": 6.935}, "sites": [["Y", "1a", 0, 0, 0], ["Y", "1d", 0.5, 0.5, 0.5], ["Au", "4i", 0, 0.5, 0.2514], ["Cd", "1b", 0, 0, 0.5], ["In", "1c", 0.5, 0.5, 0]], "relaxed_in": "r²SCAN", "starting_structure": "a calculated one from the Open Quantum Materials Database"}, "values": {"plasma_frequency_eV": 5.99, "rms_fermi_velocity_1e5_m_per_s": 7.83, "resistivity_times_mean_free_path_1e-16_ohm_m2": 11.6, "lowest_plasma_frequency_eV": 5.97, "highest_plasma_frequency_eV": 6.02, "resistivity_times_mean_free_path_along_best_axis_1e-16_ohm_m2": 11.5, "resistivity_times_mean_free_path_along_worst_axis_1e-16_ohm_m2": 11.6}, "ground_state": {"method": "r²SCAN", "program": "dft", "energy_above_hull_meV_per_atom": 2, "magnetic_order": "none"}, "notes_on_the_results": {"notes": ["The plasma frequency is 5.97 eV in the ab plane and 6.02 along c, with a root mean square of 5.99. On their own k-mesh, these sums have 0.47 states per eV and atom at the Fermi level.", "The resistivity times λ is 11.6 × 10⁻¹⁶ Ω m² in the ab plane and 11.5 along c, with a harmonic mean of 11.6."]}, "run_times": {"this_property": ["r²SCAN single point with band energies, 2 runs (8 atoms, 256 k-points): 17 s (bands at 126 k-points) and 25 s (bands at 60 k-points) on 4 vCPUs (Intel Xeon).", "r²SCAN single point with band energies, 5 runs (8 atoms, 256 k-points): from 5 s (bands at 308 k-points) to 29 s (bands at 770 k-points) on 16 vCPUs, summing to 85 s.", "BoltzTraP2, band interpolation and Boltzmann transport, 4 runs (8 atoms, 6 bands): from 10 s (60 irreducible k-points) to 18 s (308 irreducible k-points) on 4 vCPUs (AMD EPYC), summing to 55 s.", "Together these used 29 vCPU-minutes."]}}